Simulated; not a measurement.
{"formula": "Na2Mo4O13", "space_group": "P-1", "property": "relaxed structure and formation energy", "method": {"name": "r²SCAN", "program": "dft", "known_error": "On oxides and halides in our tests, it missed measured formation enthalpies by 0.07 eV per atom and volumes by 1% on average. Its competing phases and elements may have used any of our builds. Put on one zero, their energies agreed within 0.13 meV per atom in nine of ten, but about one magnetic run in fifty ended in another state."}, "notes": ["A learned potential took the relaxation's first steps, and DFT finished it. No distortion of lower symmetry was looked for, except any that an order of spins or orbitals brings, so the crystal may be unstable against one.", "The hull is built from a list of measured and predicted phases of these elements, in the same method. Most of those were relaxed by a learned potential and then loosely by DFT, which in a few left the potential's cell as it was.", "In our tests the cohesive energies of 22 transition metals missed by 0.4 eV per atom on average, and a compound carries its elements' errors in proportion.", "A label such as Mo1 counts that element's sites, in the structure's order.", "The formation energy is relative to bcc Na, bcc Mo and O₂ molecules.", "Our list of phases has no other structure of this formula, so none was compared.", "The gap in r²SCAN is typically 20 to 30% too narrow, by our tests."], "structure": {"cell": {"a": 3.993, "b": 8.161, "c": 8.317, "alpha": 95.01, "beta": 103.38, "gamma": 90.88}, "sites": [["Na", "2i", 0.2976, 0.81, 0.5814], ["Mo", "2i", 0.007, 0.867, 0.1759], ["Mo", "2i", 0.1754, 0.474, 0.1956], ["O", "1a", 0, 0, 0], ["O", "2i", 0.004, 0.6552, 0.0061], ["O", "2i", 0.1522, 0.6854, 0.3105], ["O", "2i", 0.1592, 0.0067, 0.3476], ["O", "2i", 0.1752, 0.3425, 0.3469], ["O", "2i", 0.3953, 0.5176, 0.8116], ["O", "2i", 0.4312, 0.1409, 0.837]], "relaxed_in": "r²SCAN", "before_relaxation": {"source": "a guess, made by putting other elements into another crystal's structure, and relaxing or resizing it with learned potentials", "space_group": "P-1", "cell": {"a": 3.98, "b": 8.188, "c": 8.364, "alpha": 95.46, "beta": 103.43, "gamma": 90.76}, "sites": [["Na", "2i", 0.2934, 0.8007, 0.5825], ["Mo", "2i", 0.0109, 0.8719, 0.1779], ["Mo", "2i", 0.1737, 0.4771, 0.1937], ["O", "1a", 0, 0, 0], ["O", "2i", 0.0037, 0.6549, 0.0043], ["O", "2i", 0.153, 0.6912, 0.3081], ["O", "2i", 0.1591, 0.0155, 0.3464], ["O", "2i", 0.1778, 0.3509, 0.3482], ["O", "2i", 0.3943, 0.5133, 0.8114], ["O", "2i", 0.4296, 0.136, 0.8357]]}}, "values": {"formation_energy_eV_per_atom": -2.143, "energy_above_hull_meV_per_atom": 5, "cohesive_energy_eV_per_atom": 5.39, "band_gap_eV": 2.4, "gap_is_direct": false, "least_direct_gap_eV": 2.85, "density_g_per_cm3": 4.03, "volume_Å3_per_atom": 13.82, "magnetic_order": "none", "dimensions_of_bonding": 3, "is_polar": false, "nearest_neighbours_Å": {"Mo–O": 1.72, "Na–O": 2.33}, "neighbours": {"Na": "8 O (6 at 2.33 to 2.60 and 2 at 3.16 to 3.24 Å)", "Mo1": "6 O at 1.73 to 2.27 Å [MoO₆ octahedron, uneven bonds, angles 74 to 102°]", "Mo2": "6 O (4 at 1.72 to 1.91 and 2 at 2.25 to 2.27 Å) [MoO₆ octahedron, uneven bonds, angles 72 to 105°]", "O1": "2 Mo at 1.89 Å (180° apart)", "O2": "3 Mo (1 at 1.88, 1 at 2.13 and 1 at 2.25 Å)", "O3": "2 Mo at 1.91 and 1.95 Å (117° apart) and 1 Na at 2.33 Å", "O4": "1 Mo at 1.73 Å and 3 Na (1 at 2.52, 1 at 2.54 and 1 at 2.60 Å)", "O5": "1 Mo at 1.72 Å and 2 Na at 2.44 and 2.46 Å", "O6": "2 Mo at 1.73 and 2.27 Å (175° apart) and 1 Na at 3.16 Å", "O7": "2 Mo at 1.73 and 2.27 Å (173° apart)"}, "shortest_distances_of_other_pairs_Å": {"Mo–Mo": 3.3, "Na–Mo": 3.38, "Na–Na": 3.96}, "lowest_mixture_of_other_formulas": [{"formula": "Na2Mo2O7", "space_group": "Cmce", "share_of_atoms": 0.579, "formation_energy_eV_per_atom": -2.205, "structure_is_from": "the Materials Project"}, {"formula": "MoO3", "space_group": "P2_1/c", "share_of_atoms": 0.421, "formation_energy_eV_per_atom": -2.069, "structure_is_from": "the Materials Project"}], "energy_above_that_mixture_meV_per_atom": 5}, "notes_on_the_results": {"notes": ["Through its 8 O, Na shares edges with 4 Na and 5 Mo, and a corner with 1 Mo. Through its 6 O, Mo1 shares edges with 3 Na and 1 Mo, and corners with 4 Mo (Mo–O–Mo 152 to 180°). Through its 6 O, Mo2 shares edges with 2 Na and 2 Mo, and corners with 1 Na and 3 Mo (Mo–O–Mo 152 to 175°).", "The MoO₃ in the mixture lies 28 meV per atom below a measured form, which is in space group Pnma (COD 9014987).", "The relaxed crystal is itself among the listed phases, one built by analogy with a form of Na₂W₄O₁₃.", "No moments survive from a start with parallel spins.", "The band gap is indirect, from the zone-boundary point k = (0.5, 0, −0.5) to the zone-boundary point k = (0, 0.5, 0). The least direct gap lies at Γ. Here k is in the reciprocal axes of the conventional cell."]}, "run_times": {"relaxation_and_ground_state": ["The learned potential PET-MAD, first guess at the structure, which DFT may not use (19 atoms): 16 s on 4 vCPUs (Intel Xeon).", "r²SCAN single point, 2 runs (19 atoms): 11 s (40 k-points, spin-polarised) and 15 s (160 k-points) on 16 vCPUs (Intel Xeon).", "r²SCAN relaxation (19 atoms, 40 k-points, 7 steps): 15 s on 16 vCPUs (Intel Xeon).", "r²SCAN single point with band energies, 2 runs (19 atoms, 40 k-points): 10 s (bands at 30 k-points) and 13 s (bands at 101 k-points) on 16 vCPUs (Intel Xeon).", "Together these used 18 vCPU-minutes."]}}